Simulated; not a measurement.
{"formula": "Ca6MnN5", "space_group": "P6_3/mcm", "property": "magnetic ground state among collinear orders", "method": {"name": "r²SCAN", "program": "dft", "known_error": "On insulators without a U in our tests, it told rightly whether a magnet has a net moment or is an antiferromagnet in 124 of 135, missed measured ordered moments by 0.4 μB on average, and gave an order to 9 of 22 that really have none."}, "notes": ["The moments are spins alone, and a site's is that within a sphere whose radius is about 0.4 of its atom's shortest bond."], "caution": "Some of these results are doubtful; see the notes after them.", "structure": {"cell": {"a": 6.193, "c": 12.259}, "sites": [["Ca", "12k", 0.396, 0, 0.1189], ["Mn", "2a", 0, 0, 0.25], ["N", "4d", "1/3", "2/3", 0], ["N", "6g", 0.7142, 0, 0.25]], "relaxed_in": "r²SCAN", "starting_structure": "a calculated one from the Materials Project"}, "values": {"magnetic_order": "antiferromagnetic", "kind_of_order_is_decided_in_this_method": true, "net_moment_μB_per_formula_unit": 0.0, "site_moments_μB": {"Mn": [1.63, -1.63]}, "list_of_orders": [{"order": "the ground state's order (spins opposed in all of the Mn–Mn pairs at 6.13 Å and 2/3 at 6.19 Å)", "energy_meV_per_magnetic_atom": -4.1}, {"order": "spins opposed in all of the Mn–Mn pairs at 6.13 Å and none at 6.19 Å", "energy_meV_per_magnetic_atom": -2.9}, {"order": "spins opposed in half of the Mn–Mn pairs at 6.13 Å and 2/3 at 6.19 Å", "energy_meV_per_magnetic_atom": -2.4}, {"order": "spins opposed in half of the Mn–Mn pairs at 6.13 Å and none at 6.19 Å", "energy_meV_per_magnetic_atom": -1.5}, {"order": "parallel spins", "energy_meV_per_magnetic_atom": 0}]}, "ground_state": {"method": "r²SCAN", "program": "dft", "energy_above_hull_meV_per_atom": 0}, "notes_on_the_results": {"notes": ["By their coarse meshes of k-points, the list's energies can be several meV off.", "Spins are opposed in all of the Mn–Mn pairs at 6.13 Å and in 2/3 at 6.19 Å. The spins form alternating (102) layers, 4.0 Å apart.", "This is the lowest state found from seven collinear starts. The list's distances and energies, per Mn, are from rougher runs with fewer k-points, on the structure relaxed from parallel spins. With the full k-points, and relaxed only where that promised a gain, this state lies 3.9 meV per Mn below parallel spins. The list leaves out further states, from −0.7 up.", "Without a U, the gap in r²SCAN of a compound with moments on an open d shell can be several times too narrow."]}}